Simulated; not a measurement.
{"formula": "NH4YbP2O7", "space_group": "P2_1/c", "property": "electric field gradients and quadrupole couplings", "method": {"name": "r²SCAN", "program": "dft", "known_error": "In our tests on 74 crystals, none a known magnet or with a U, 83 quadrupole couplings lay typically 10% from the measured ones, but small ones can be far off, and in four salts with nearly degenerate d orbitals Fe's Mössbauer splittings were mostly 1.6 to 3 times too large."}, "notes": ["The gradients are for atoms at rest. Vzz is the tensor's principal value of largest size. A coupling is the size of eQVzz/h, for the isotope's tabulated quadrupole moment Q (Stone, IAEA, INDC(NDS)-0833, 2021). A site's number counts its element's sites in the structure's order.", "Spin–orbit coupling is left out, which can move the gradients at and beside Yb. In our tests it moved some heavy elements' by next to nothing, and Bi's in Bi₂Se₃ by over half.", "The gradients are those of the magnetic state, whose order, uneven filling of the orbitals or slight distortion can give a site a gradient or an asymmetry that the structure's symmetry forbids. Where it makes a site's atoms differ, the largest is given. An NQR line leaves out the hyperfine field of that order, which would split it.", "Our tests had no ²H, and no ¹⁴N in a molecule. Where water or a CH₃, NH₃ or NH₄ group turns, a measured coupling is an average, and can be far smaller.", "The remaining notes are on the crystal's structure and ground state.", "r²SCAN binds trivalent Yb too weakly, by about 0.6 eV for each Yb atom beyond its usual error, and divalent YbCl₂ by 0.4, in our tests against measurement. It also puts Yb's filled 4f levels too high, which narrows the gap of a compound of divalent Yb or closes it.", "Beside the open 4f shell of trivalent Ce, Eu or Yb, the gap in r²SCAN usually opens at the 4f levels, and was 4 to 8 times too narrow in our tests on five oxides.", "With spin–orbit coupling a gap in r²SCAN is usually too narrow, so it needn't be nearer the real one than the gap without.", "r²SCAN can choose the wrong magnetic order, or give one to a crystal that really has none."], "caution": "Some of these results are doubtful; see the notes after them.", "values": {"sites": {"N": {"Vzz_1e21_V_per_m2": 0.86, "asymmetry": 0.82, "Vzz_axis": "at 20° to the line to its nearest atom, an H", "isotope": "14N", "quadrupole_coupling_size_MHz": 0.427, "highest_NQR_line_MHz": 0.407}, "H1": {"Vzz_1e21_V_per_m2": 3.3, "asymmetry": 0.02, "isotope": "2H", "quadrupole_coupling_size_MHz": 0.228, "highest_NQR_line_MHz": 0.172}, "H2": {"Vzz_1e21_V_per_m2": 2.64, "asymmetry": 0.03, "isotope": "2H", "quadrupole_coupling_size_MHz": 0.182, "highest_NQR_line_MHz": 0.138}, "H3": {"Vzz_1e21_V_per_m2": 3.02, "asymmetry": 0.01, "isotope": "2H", "quadrupole_coupling_size_MHz": 0.209, "highest_NQR_line_MHz": 0.157}, "H4": {"Vzz_1e21_V_per_m2": 2.56, "asymmetry": 0.01, "isotope": "2H", "quadrupole_coupling_size_MHz": 0.177, "highest_NQR_line_MHz": 0.133}, "Yb": {"Vzz_1e21_V_per_m2": null}, "P1": {"Vzz_1e21_V_per_m2": 5.38, "asymmetry": 0.13}, "P2": {"Vzz_1e21_V_per_m2": 5.3, "asymmetry": 0.1}, "O1": {"Vzz_1e21_V_per_m2": 8.61, "asymmetry": 0.28, "isotope": "17O", "quadrupole_coupling_size_MHz": 5.33, "highest_NQR_line_MHz": 1.58}, "O2": {"Vzz_1e21_V_per_m2": 8.56, "asymmetry": 0.22, "isotope": "17O", "quadrupole_coupling_size_MHz": 5.3, "highest_NQR_line_MHz": 1.57}, "O3": {"Vzz_1e21_V_per_m2": 8.78, "asymmetry": 0.25, "isotope": "17O", "quadrupole_coupling_size_MHz": 5.44, "highest_NQR_line_MHz": 1.61}, "O4": {"Vzz_1e21_V_per_m2": 8.74, "asymmetry": 0.16, "isotope": "17O", "quadrupole_coupling_size_MHz": 5.41, "highest_NQR_line_MHz": 1.61}, "O5": {"Vzz_1e21_V_per_m2": 12.7, "asymmetry": 0.53, "isotope": "17O", "quadrupole_coupling_size_MHz": 7.88, "highest_NQR_line_MHz": 2.25}, "O6": {"Vzz_1e21_V_per_m2": 8.57, "asymmetry": 0.25, "isotope": "17O", "quadrupole_coupling_size_MHz": 5.31, "highest_NQR_line_MHz": 1.57}, "O7": {"Vzz_1e21_V_per_m2": 8.54, "asymmetry": 0.3, "isotope": "17O", "quadrupole_coupling_size_MHz": 5.29, "highest_NQR_line_MHz": 1.56}}}, "structure": {"cell": {"a": 7.525, "b": 10.941, "c": 8.616, "beta": 104.39}, "sites": [["N", "4e", 0.1988, 0.1679, 0.0553], ["H", "4e", 0.108, 0.2371, 1.016], ["H", "4e", 0.1342, 0.102, 0.1079], ["H", "4e", 0.2359, 0.1315, 0.9583], ["H", "4e", 0.3153, 0.1985, 0.1378], ["Yb", "4e", 0.2329, 0.6022, 0.2513], ["P", "4e", 0.1346, 0.9014, 0.3162], ["P", "4e", 0.4448, 0.6387, 0.6819], ["O", "4e", 0.0154, 0.0026, 0.2211], ["O", "4e", 0.0799, 0.724, 0.7441], ["O", "4e", 0.1439, 0.5931, 0.9924], ["O", "4e", 0.3323, 0.6182, 0.5127], ["O", "4e", 0.3396, 0.5696, 0.7989], ["O", "4e", 0.3671, 0.0793, 0.7826], ["O", "4e", 0.4613, 0.727, 0.2314]], "relaxed_in": "r²SCAN", "starting_structure": "a measured one from the Crystallography Open Database"}, "ground_state": {"method": "r²SCAN", "program": "dft", "energy_above_hull_meV_per_atom": 0, "magnetic_order": "ferromagnetic", "kind_of_order_is_decided_in_this_method": false}, "notes_on_the_results": {"notes": ["In 10²¹ V/m², Vzz comes out as +11.9 (asymmetry 0.60) at Yb. That isn't given as a value, since the f shell may be partly filled, and this calculation can't be relied on for which of its orbitals are filled.", "By Löwdin's projections, N's p orbital along the axis of Vzz holds 1.39 electrons, and the two across it 1.42 each on average. These counts move charge from anions to cations, so they compare only between sites with like neighbours, and to about 0.03 electron. In our tests an imbalance of under 0.2 electron followed the gradient poorly.", "Where the asymmetry is near 1, Vzz's sign and axis say little.", "The remaining notes are on the crystal's structure and ground state.", "The magnetic order is undecided, since the lowest states are too close to rank with confidence.", "The gap depends on the order: in r²SCAN and on the same k-points, another state, with opposed spins and no net moment, has a gap that is 0.08 eV wider.", "The ground state's band edges weren't searched for again with spin–orbit coupling, so its gap with that may be too wide."]}, "run_times": {"this_property": ["r²SCAN single point with electric field gradients (60 atoms, 72 k-points, spin-polarised): 7.1 min on 32 vCPUs (AMD EPYC).", "r²SCAN single point (60 atoms, 72 k-points, spin-polarised): 7.0 min on 32 vCPUs (AMD EPYC).", "Together these used 7.5 vCPU-hours."]}}